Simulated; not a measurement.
{"what": "the Ga 2p XPS line, atom by atom", "series": ["the Ga 2p line in this stack, by the atom's bonds and depth, with typical atoms of the commonest and the most unlike bondings", "the Ga 2p line of Ga in each bonding at an interface, from that of the GaSb there, by the stack"], "stack": "Al₂O₃ on Ga-terminated GaSb(001)", "model": "The clean cell has 256 atoms and is 12.3 × 12.3 Å in the plane. It repeats 16 Å of GaSb and 12 Å of amorphous Al₂O₃, with no vacuum. The cell is a periodic stack of 16 Å of GaSb(001), at its own r²SCAN lattice in the plane, and 12 Å of amorphous Al₂O₃, of about 3.1 g/cm³. The channel's two faces have 34 Ga–O and 3 Ga–H bonds. Three of the crystal's own bonds beside them have opened. The film has just enough oxygen to close every shell. The learned potentials NEP89 and PET-MAD melted the film and cooled it over about 110 ps, with restraints that kept the faces' chosen bonds, the layers and a small dipole, and kept it from crystallising. It was chosen from several such quenches for a clean gap and a weak field in the channel, in r²SCAN. r²SCAN made and undid 12 defects in it, to let it settle, and relaxed its atoms and its period. A real interface has many local structures, and this is only one model.", "method": "XPS binding energies by ΔSCF in VASP 6.6.1, with plane waves to 420 eV and PAW potentials, in the screened hybrid HSE06, the meta-GGA r²SCAN and the GGA PBEsol, each self-consistent. A binding energy is the total energy with one core electron taken from one atom, less the ground state's, with the atoms held. The valence electrons relax about the hole. The hole is spherical and has no spin, and the other core electrons are frozen, so there are no multiplets, spin–orbit splittings, satellites or widths. The structures were relaxed beforehand in our DFT code's HSE06. The runs have the one k-point (¼, ¼, ¼). The electron leaves the cell, and the hole's periodic images are removed by this study's own solution of Komsa and Pasquarello's model, with the layers' calculated optical permittivities. That leaves a lone hole at its nearest interface, with the thick layer on each side going on for ever, and with any layer of under 8.5 Å between them as it is. No layer has free carriers. The PAW files are Al_GW, Ga_d, H, O and Sb_d_GW. VASP's warning from BRMIX comes once, as a charged cell's run starts from neutral atoms' densities, and is harmless there. Where mixing didn't settle, a run went on by direct minimisation, and any error from FEXCP is that first try's.", "known_errors": "Against measurements, this study's HSE06 values (r²SCAN's at metals) were off on average by 0.32 eV (28.4%) in 55 shifts of atoms at interfaces or defects (with the right sign in 50 of the 51 of 0.3 eV or more), 0.33 eV (12.1%) in 16 shifts between layers (with the right sign in 16 of the 16 of 0.3 eV or more) and 0.42 eV (42% of a typical shift of 1 eV) in 38 lines counted from another element's or from a metal's Fermi level. Our marks are 25% with nine right signs in ten for each of the first two groups, and 0.5 eV for the third. By those, the first misses. Without GeO₂'s values, whose miss led us to change Ge's PAW file, the first group was 0.29 eV (26.6%) off, and the first misses. 49 more measured values have no calculated one. A measured peak's assignment to a bonding is itself often inferred, and some were measured on another shell, as Ga's and Ge's 3d. Of the shifts in the first two groups, Ga's 6 were 0.39 eV (55%) off, too small. As a test of the frozen core, HSE06's shifts between gas molecules were set against all-electron ΔSCF in PySCF: Ga 2p was, on average over 2 shifts, 0.08 eV (5%) too large. In r²SCAN, a cell of twice the area moved six shifts in three clean stacks by up to 0.04 eV (4% of a shift of 1 eV), and a 4 × 4 mesh of k-points by up to 0.01. A shift between two layers includes this model's interface dipole. Its error can only be judged from the band offsets, which have the functional's own error too. In our DFT code's HSE06 its barrier for holes from GaSb into amorphous Al₂O₃, as a mean over its interfaces, is 0.21 eV (7%) over the median of 2 laboratories' measurements.", "notes": ["No value is given where a run didn't converge or gave no result. That is so in PBEsol for Ga56, Ga87, Ga82, Ga6, Ga1, Ga3, Ga7 and Ga8."], "conventions": "A shift is positive where the binding energy is higher, and counts from a layer's mean line in the clean stack: Ga 2p from that of the GaSb. A mean line is that of the layer's regular inner atoms, with their mean initial state and the mean screening of up to three of them. A shift's initial-state part is that of the core's Kohn–Sham level in the ground state, and its final-state part is the rest, which comes from how the hole is screened. Each binding energy is calculated as a difference from the same line in a gas. A shift uses no measured value. The valence edge of GaSb is its bulk's, at the layer's middle in the clean stack, in each functional's own bands, and a crystal's includes spin–orbit coupling. Its distance from this cell's last filled level is our DFT code's, with r²SCAN's for PBEsol. A measurement from the Fermi level is higher by that level's height over the edge. An IAO charge is an atom's charge in our DFT code's intrinsic atomic orbitals, in HSE06, without the hole. Atoms keep their numbers in the clean stack. A depth counts from the plane that divides two layers, which an interface's own atoms can lie on either side of. Interface 1 is the upper cation-terminated (001) face of GaSb under Al₂O₃. Interface 2 is the lower cation-terminated (001) face of GaSb under Al₂O₃.", "mean_lines": [{"line": "Ga 2p", "layer": "GaSb", "inner_atoms": 32, "of_which_a_hole_counts_in_the_mean": 1, "shift_eV": "the zero", "Ga 2p binding energy from the valence edge of GaSb, less that of gaseous GaCl₃ from the vacuum, eV": {"HSE06": -9.34, "r²SCAN": -9.15}, "part of the line that is screening by the other layers, in the continuum model, eV": 0.03}], "atoms_with_a_hole": [{"atom": "Ga56", "place": "6.7 Å into the GaSb from interface 1", "bonds_angstrom": {"Sb63": 2.634, "Sb48": 2.635, "Sb47": 2.655, "Sb64": 2.673}, "iao_charge": -0.2, "Ga 2p shift, eV": {"HSE06": 0.02, "r²SCAN": 0.02}}, {"atom": "Ga87", "place": "0.5 Å into the GaSb from interface 1", "bonds_angstrom": {"O90": 1.972, "O99": 2.014, "O208": 2.147, "Sb77": 2.682, "Sb76": 2.727}, "iao_charge": 0.59, "Ga 2p shift, eV": {"HSE06": 0.81, "r²SCAN": 0.74}}, {"atom": "Ga82", "place": "0.2 Å into the GaSb from interface 1", "bonds_angstrom": {"H94": 1.54, "O89": 1.862, "Sb74": 2.723, "Sb73": 2.769}, "iao_charge": 0.35, "Ga 2p shift, eV": {"HSE06": 0.07, "r²SCAN": 0.06}}, {"atom": "Ga6", "place": "at interface 2", "bonds_angstrom": {"O104": 1.917, "O110": 1.94, "O160": 2.081, "Sb14": 2.694}, "iao_charge": 0.73, "Ga 2p shift, eV": {"HSE06": 1.1, "r²SCAN": 1.0}}, {"atom": "Ga1", "place": "0.4 Å into the GaSb from interface 2", "bonds_angstrom": {"O105": 1.946, "O103": 1.949, "Sb9": 2.609}, "bond_angles_degrees": [80, 98, 143], "iao_charge": 0.6, "Ga 2p shift, eV": {"HSE06": 0.88, "r²SCAN": 0.76}}, {"atom": "Ga3", "place": "0.8 Å into the GaSb from interface 2", "bonds_angstrom": {"O107": 1.912, "O102": 1.95, "Sb16": 2.666, "Sb11": 2.725}, "iao_charge": 0.5, "Ga 2p shift, eV": {"HSE06": 0.6, "r²SCAN": 0.57}}, {"atom": "Ga7", "place": "0.8 Å into the GaSb from interface 2", "bonds_angstrom": {"H112": 1.744, "O111": 1.883, "O101": 1.974, "Sb15": 2.541}, "iao_charge": 0.54, "Ga 2p shift, eV": {"HSE06": 0.23, "r²SCAN": 0.2}}, {"atom": "Ga8", "place": "0.9 Å into the GaSb from interface 2", "bonds_angstrom": {"H112": 1.72, "O192": 1.946, "O101": 2.032, "Sb13": 2.716, "Sb16": 2.718}, "iao_charge": 0.48, "Ga 2p shift, eV": {"HSE06": 0.31, "r²SCAN": 0.25}}], "agreement_of_the_functionals_on_those_shifts": {"margin": 0.1, "r²SCAN against HSE06": {"on_each_atom's_sign": {"agree": 6, "disagree": 0, "too_close_to_tell": 2}, "on_each_pair's_order": {"agree": 25, "disagree": 0, "too_close_to_tell": 3}, "mean_difference": -0.0525, "mean_absolute_difference_as_percent_of_the_mean_size": 10.4, "mean_absolute_difference_in_changes_between_atoms_as_percent_of_their_mean_size": 10.6}}, "median minutes for one hole on 32 CPUs, with each functional starting from the last one's orbitals": {"r²SCAN": 34.3, "HSE06": 92.1}, "run_times": ["single points of the ground state in VASP, in PBEsol, then r²SCAN, then HSE06 (256 atoms): 18,922 s on 32 vCPUs (AMD EPYC).", "single points with a core hole in VASP, in PBEsol, then r²SCAN, then HSE06, 8 runs (256 atoms): 7,401 to 17,224 s each on 32 vCPUs (AMD EPYC, Intel Xeon)."]}